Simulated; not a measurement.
{"material": "amorphous Hf₆₇Si₂₀Zr₁₃ oxynitride with 27% N", "family": "amorphous high-κ oxides", "design": {"base": "Hf", "second": "Zr", "second_percent": 13, "third": "Si", "third_percent": 20, "fourth": null, "fourth_percent": 0, "nitrogen": 27}, "nominal_atomic_percent": {"Hf": 24.26, "N": 17.22, "O": 46.57, "Si": 7.24, "Zr": 4.71}, "method": "One cell of this glass, which learned potentials quenched from the melt and DFT then relaxed. One cell's values scatter about the glass's. Springs kept the hot anions from pairing. So fast a quench leaves more disorder than a real glass has, and the composition may really crystallise or unmix. VASP then calculated the cells in r²SCAN+rVV10 at one k-point, without spin. A cell counts as relaxed if no force is over 0.15 eV/Å. A learned potential proposes how the ions follow a strain or a field, and directions in which it slides are pinned. That can leave one cell's modulus a fifth too high. The moduli are Voigt's averages, an upper bound. Neighbours are counted within 1.32 times the cation's usual distance to its three nearest anions, and their means are over the cations. The mean bond length averages each kind of bond's median. The formation energy is from the elements' crystals and molecules, whose runs had their own cutoff and k-meshes, with no correction. The electrons' responses are plain r²SCAN's. The spectrum is of independent electrons on a finer mesh, with the empty bands raised by HSE06's shift. Tauc's line is fitted where α is 30,000 to 200,000 per cm, and no gap is given where it ends well below the cells' lowest transitions. The index is at 633 nm, from ε∞ in a finite field, with that spectrum's dispersion.", "check_against_measurements": {"summary": "Against measurements on dense films and bulk glasses of oxides and oxynitrides, this method's mean error, and its root-mean-square error in a change, were: density 1% low and 5% (45 cases); Young's modulus 18% low and 21% (29 cases); index 1% high and 3% (34 cases); dielectric constant κ 3% low and 37% (76 cases); Tauc gap 13% low and 23% (31 cases, and 1 with no value). Over amorphous materials of all sorts, they were 1% high and 2% for 50 bond lengths, and 1% high and 13% for 53 coordination numbers. No formation energy or thermal conductivity was compared.", "properties": {"density": {"bar": "met", "least_change_taken_as_resolved": "12%"}, "Young's modulus": {"bar": "missed, with an error in a change of 21% (23% among films), against a bar of 11% and 64% for predicting no change", "least_change_taken_as_resolved": "26%"}, "refractive index": {"bar": "missed, with an error in a change of 4.1% among films, against a bar of 3.5% and 19% for predicting no change", "least_change_taken_as_resolved": "7%"}, "dielectric constant κ": {"bar": "missed, with an error in a change of 37% (45% among films), against a bar of 15% and 90% for predicting no change", "least_change_taken_as_resolved": "57%"}, "Tauc gap": {"bar": "missed, with an error in a change of 23%, against a bar of 9% and 39% for predicting no change", "least_change_taken_as_resolved": "26%"}, "mean bond length": {"bar": "missed, with an error in a change of 2.7% among films, against a bar of 2% and 22% for predicting no change", "least_change_taken_as_resolved": "4%"}, "mean coordination number": {"bar": "missed, with an error in a change of 13% (15% among films), against a bar of 10% and 69% for predicting no change", "least_change_taken_as_resolved": "17%"}}}, "atoms_in_the_cell": {"Hf": 25, "N": 18, "O": 49, "Si": 8, "Zr": 5}, "density_g_per_cm3": 7.951, "youngs_modulus_gpa": 159.15, "mean_coordination": 5.763, "mean_bond_length_angstrom": 2.066, "formation_energy_ev_per_atom": -2.985, "bulk_modulus_gpa": 139.2, "shear_modulus_gpa": 60.77, "failures": [], "structure_from_the_learned_potential": {"cubic_cell_side_angstrom": 10.901, "positions_angstrom": {"Hf": [[7.599, 6.807, 1.247], [3.409, 2.408, 3.394], [9.567, 2.307, 9.149], [9.172, 4.608, 3.196], [10.327, 7.391, 5.429], [1.897, 2.844, 8.718], [6.638, 4.877, 9.004], [2.671, 4.988, 5.424], [4.951, 10.019, 5.729], [5.737, 6.92, 6.502], [9.77, 5.142, 10.338], [10.347, 10.455, 4.683], [2.708, 8.334, 7.263], [3.857, 3.993, 0.583], [8.253, 10.325, 10.379], [10.14, 9.044, 1.794], [1.421, 7.475, 10.335], [7.61, 0.828, 3.656], [5.963, 4.393, 3.874], [5.82, 8.047, 3.543], [2.161, 0.806, 6.264], [1.062, 5.728, 2.158], [8.356, 10.779, 7.295], [2.015, 8.32, 4.021], [5.114, 2.34, 6.228]], "N": [[4.911, 8.512, 7.599], [9.59, 0.145, 9.017], [1.351, 7.466, 5.906], [5.976, 0.269, 7.223], [7.324, 9.559, 8.811], [7.092, 5.638, 7.131], [0.044, 3.789, 8.763], [3.383, 8.196, 10.891], [5.973, 3.146, 7.879], [5.792, 3.544, 10.608], [2.448, 10.752, 0.222], [9.203, 3.158, 0.176], [10.751, 8.64, 3.82], [4.242, 3.771, 4.914], [3.158, 5.752, 1.245], [0.808, 1.874, 10.487], [5.921, 10.235, 3.688], [2.429, 2.711, 1.547]], "O": [[3.208, 10.272, 7.008], [2.503, 6.804, 8.683], [1.534, 9.051, 8.77], [9.497, 5.949, 1.444], [1.538, 4.669, 7.064], [8.546, 4.126, 8.723], [5.387, 6.251, 4.502], [7.258, 4.706, 2.118], [8.587, 2.411, 2.657], [3.921, 5.816, 6.912], [5.59, 7.103, 1.464], [9.657, 9.307, 6.294], [3.84, 0.695, 2.543], [8.524, 0.473, 5.341], [3.487, 2.109, 10.117], [0.054, 3.898, 2.392], [9.027, 10.401, 3.041], [0.757, 5.619, 0.125], [10.775, 6.392, 8.851], [0.193, 1.322, 5.857], [1.056, 7.734, 1.825], [6.419, 1.131, 1.89], [9.864, 3.413, 4.891], [3.74, 8.45, 5.212], [3.229, 2.387, 7.191], [6.463, 8.496, 5.464], [1.346, 0.942, 8.158], [8.348, 8.692, 0.819], [10.831, 8.772, 10.707], [7.278, 1.245, 10.274], [3.942, 0.985, 5.097], [1.725, 3.051, 4.642], [4.715, 10.479, 9.537], [8.593, 1.998, 7.389], [7.636, 7.434, 3.132], [3.749, 8.114, 2.725], [6.539, 2.443, 4.709], [1.608, 10.275, 4.793], [0.096, 1.363, 3.388], [4.881, 3.453, 2.356], [7.785, 4.784, 4.681], [9.931, 5.492, 6.606], [10.433, 5.987, 3.906], [5.08, 6.136, 9.196], [2.253, 6.034, 3.82], [5.121, 9.953, 1.01], [10.157, 0.032, 0.842], [3.157, 4.413, 9.372], [7.87, 5.992, 10.293]], "Si": [[5.25, 0.017, 2.296], [0.143, 5.187, 7.774], [3.837, 9.813, 10.859], [3.675, 5.723, 8.576], [2.351, 1.515, 0.321], [0.185, 2.417, 4.64], [3.923, 7.261, 1.3], [5.706, 9.788, 8.36]], "Zr": [[0.634, 10.589, 9.793], [7.273, 2.838, 0.974], [8.345, 4.047, 6.551], [5.504, 1.854, 9.343], [10.6, 2.111, 1.428]]}}, "structure_relaxed_by_dft": {"cubic_cell_side_angstrom": 10.887, "positions_angstrom": {"Hf": [[7.591, 6.787, 1.246], [3.399, 2.419, 3.392], [9.543, 2.297, 9.145], [9.145, 4.603, 3.196], [10.307, 7.36, 5.437], [1.898, 2.838, 8.701], [6.636, 4.888, 9.004], [2.648, 5.006, 5.42], [4.925, 10.013, 5.705], [5.725, 6.915, 6.489], [9.757, 5.14, 10.318], [10.34, 10.435, 4.671], [2.711, 8.311, 7.254], [3.85, 3.991, 0.58], [8.249, 10.315, 10.378], [10.116, 9.037, 1.794], [1.433, 7.464, 10.341], [7.614, 0.846, 3.664], [5.939, 4.405, 3.874], [5.818, 8.042, 3.531], [2.155, 0.804, 6.252], [1.024, 5.725, 2.161], [8.377, 10.738, 7.288], [2.014, 8.289, 4.006], [5.113, 2.323, 6.224]], "N": [[4.89, 8.502, 7.599], [9.584, 0.125, 9.006], [1.36, 7.385, 5.892], [5.919, 0.288, 7.203], [7.3, 9.576, 8.8], [7.074, 5.61, 7.104], [0.034, 3.782, 8.765], [3.395, 8.186, 10.868], [5.97, 3.153, 7.865], [5.79, 3.541, 10.591], [2.454, 10.74, 0.235], [9.215, 3.174, 0.191], [10.737, 8.607, 3.832], [4.231, 3.778, 4.919], [3.135, 5.755, 1.218], [0.813, 1.865, 10.465], [5.915, 10.234, 3.684], [2.392, 2.72, 1.557]], "O": [[3.187, 10.248, 6.986], [2.497, 6.791, 8.686], [1.546, 9.036, 8.77], [9.494, 5.943, 1.447], [1.553, 4.625, 7.078], [8.517, 4.1, 8.719], [5.378, 6.259, 4.498], [7.249, 4.717, 2.11], [8.577, 2.422, 2.66], [3.903, 5.826, 6.906], [5.589, 7.081, 1.462], [9.669, 9.283, 6.309], [3.863, 0.733, 2.498], [8.516, 0.457, 5.337], [3.482, 2.119, 10.122], [0.046, 3.895, 2.413], [9.022, 10.393, 3.035], [0.747, 5.616, 0.124], [10.758, 6.388, 8.829], [0.187, 1.315, 5.856], [1.058, 7.735, 1.837], [6.443, 1.117, 1.871], [9.834, 3.401, 4.892], [3.724, 8.424, 5.213], [3.243, 2.365, 7.192], [6.446, 8.497, 5.457], [1.332, 0.943, 8.137], [8.338, 8.672, 0.811], [10.821, 8.763, 10.702], [7.317, 1.283, 10.245], [3.919, 0.987, 5.062], [1.712, 3.066, 4.643], [4.699, 10.485, 9.527], [8.574, 1.976, 7.379], [7.648, 7.434, 3.13], [3.754, 8.1, 2.72], [6.536, 2.449, 4.704], [1.604, 10.246, 4.785], [0.091, 1.356, 3.392], [4.872, 3.462, 2.35], [7.767, 4.78, 4.672], [9.929, 5.458, 6.597], [10.42, 5.978, 3.902], [5.076, 6.137, 9.19], [2.256, 6.01, 3.782], [5.134, 9.929, 1.006], [10.124, 0.041, 0.831], [3.158, 4.401, 9.358], [7.866, 6.002, 10.27]], "Si": [[5.263, 0.024, 2.28], [0.154, 5.169, 7.77], [3.837, 9.803, 10.845], [3.67, 5.717, 8.57], [2.35, 1.516, 0.334], [0.178, 2.417, 4.641], [3.924, 7.248, 1.291], [5.683, 9.79, 8.343]], "Zr": [[0.641, 10.573, 9.772], [7.277, 2.843, 0.979], [8.331, 4.015, 6.542], [5.504, 1.86, 9.323], [10.619, 2.121, 1.426]]}}, "run_times": ["melt and quench on the learned potential PET-MAD-S 1.6 (with VASP's single points, to correct its pressure), 6 runs (97 to 105 atoms): 3,689 to 7,613 s each on 4 vCPUs (AMD EPYC, Intel Xeon).", "r²SCAN+rVV10 relaxation in VASP, 6 runs (97 to 105 atoms): 313 to 860 s each on 16 vCPUs (AMD EPYC, Intel Xeon).", "r²SCAN response to a field in VASP, 4 runs (97 to 105 atoms): 1,372 to 1,665 s each on 16 vCPUs (AMD EPYC, Intel Xeon).", "r²SCAN+rVV10 force constants in VASP, 4 runs (97 to 105 atoms): 691 to 944 s each on 16 vCPUs (AMD EPYC, Intel Xeon).", "r²SCAN+rVV10 elastic constants in VASP, 5 runs (102 to 105 atoms): 721 to 1,225 s each on 16 vCPUs (AMD EPYC, Intel Xeon).", "HSE06 levels in VASP, 4 runs (97 to 105 atoms): 188 to 301 s each on 16 vCPUs (AMD EPYC, Intel Xeon).", "r²SCAN optical spectrum in VASP, 4 runs (97 to 105 atoms): 823 to 898 s each on 16 vCPUs (AMD EPYC).", "r²SCAN+rVV10 elastic constants in VASP, with no result: 1,111 s on 16 vCPUs (AMD EPYC)."]}